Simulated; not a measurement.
{"material": "amorphous Ta₇₆Al₂₄ oxide", "family": "optical oxide films and glasses", "design": {"base": "Ta", "second": "Al", "second_percent": 24, "third": null, "third_percent": 0, "fourth": null, "fourth_percent": 0}, "nominal_atomic_percent": {"Al": 7.36, "O": 69.33, "Ta": 23.31}, "method": "The learned potential PET-MAD-S 1.6 cooled 6 melts of about 100 atoms (starting temperature 4100 to 4400 K) at 91 to 97 K/ps, with its pressure corrected to DFT's, to 45% of their starting temperature, and then to 300 K in a few ps. r²SCAN+rVV10 then relaxed each glass's atoms and volume at 0 K. Springs kept the hot anions from pairing. So fast a quench leaves more disorder than a real glass has, and the composition may really crystallise or unmix. VASP then calculated the cells in r²SCAN+rVV10 at one k-point, without spin. A cell counts as relaxed if no force is over 0.15 eV/Å. A learned potential proposes how the ions follow a strain or a field, and directions in which it slides are pinned. That can leave one cell's modulus a fifth too high. The moduli are Voigt's averages, an upper bound. Neighbours are counted within 1.32 times the cation's usual distance to its three nearest anions, and their means are over the cations. The mean bond length averages each kind of bond's median. The formation energy is from the elements' crystals and molecules, whose runs had their own cutoff and k-meshes, with no correction. The electrons' responses are plain r²SCAN's. The spectrum is of independent electrons on a finer mesh, with the empty bands raised by HSE06's shift. Tauc's line is fitted where α is 30,000 to 200,000 per cm, and no gap is given where it ends well below the cells' lowest transitions. The index is at 633 nm, from ε∞ in a finite field, with that spectrum's dispersion.", "check_against_measurements": {"summary": "Against measurements on dense films and bulk glasses of oxides and oxynitrides, this method's mean error, and its root-mean-square error in a change, were: density 1% low and 5% (45 cases); Young's modulus 18% low and 21% (29 cases); index 1% high and 3% (34 cases); dielectric constant κ 3% low and 37% (76 cases); Tauc gap 13% low and 23% (31 cases, and 1 with no value). Over amorphous materials of all sorts, they were 1% high and 2% for 50 bond lengths, and 1% high and 13% for 53 coordination numbers. No formation energy or thermal conductivity was compared.", "properties": {"density": {"bar": "met", "least_change_taken_as_resolved": "12%"}, "Young's modulus": {"bar": "missed, with an error in a change of 21% (23% among films), against a bar of 11% and 64% for predicting no change", "least_change_taken_as_resolved": "26%"}, "refractive index": {"bar": "missed, with an error in a change of 4.1% among films, against a bar of 3.5% and 19% for predicting no change", "least_change_taken_as_resolved": "7%"}, "dielectric constant κ": {"bar": "missed, with an error in a change of 37% (45% among films), against a bar of 15% and 90% for predicting no change", "least_change_taken_as_resolved": "57%"}, "Tauc gap": {"bar": "missed, with an error in a change of 23%, against a bar of 9% and 39% for predicting no change", "least_change_taken_as_resolved": "26%"}, "mean bond length": {"bar": "missed, with an error in a change of 2.7% among films, against a bar of 2% and 22% for predicting no change", "least_change_taken_as_resolved": "4%"}, "mean coordination number": {"bar": "missed, with an error in a change of 13% (15% among films), against a bar of 10% and 69% for predicting no change", "least_change_taken_as_resolved": "17%"}}}, "density_g_per_cm3": {"mean": 6.672, "standard_error": 0.139, "cells": 6}, "youngs_modulus_gpa": {"mean": 90.688, "standard_error": 6.112, "cells": 6}, "refractive_index": {"mean": 2.007, "standard_error": 0.023, "cells": 4}, "static_dielectric_constant": {"mean": 15.534, "standard_error": 1.089, "cells": 4}, "tauc_gap_ev": {"mean": 4.746, "standard_error": 0.05, "cells": 4}, "mean_coordination": {"mean": 5.293, "standard_error": 0.082, "cells": 6}, "mean_bond_length_angstrom": {"mean": 1.924, "standard_error": 0.006, "cells": 6}, "formation_energy_ev_per_atom": {"mean": -3.048, "standard_error": 0.006, "cells": 6}, "reuss_lower_bound_on_youngs_modulus_gpa": 69.711, "neighbours": {"Al": {"O": {"number": 4.25, "median_distance_angstrom": 1.775}}, "O": {"Al": {"number": 0.45, "median_distance_angstrom": 1.775}, "Ta": {"number": 1.892, "median_distance_angstrom": 1.959}}, "Ta": {"O": {"number": 5.621, "median_distance_angstrom": 1.959}}}, "spectrum": {"note": "Near and below the gap it includes the defect states that so fast a quench leaves.", "photon_energy_ev": [3.7, 4.2, 4.7, 5.2, 5.7, 6.2, 6.7, 7.2, 7.7], "epsilon_2": [0.0, 0.0, 0.032, 0.442, 1.867, 3.729, 4.687, 4.994, 4.662]}, "notes_on_the_results": {"remarks": ["HSE06's highest filled and lowest empty levels at Γ, which may be a defect's, lie 4.66, 4.94, 4.47, 4.68 eV apart in the cells. It puts the six levels on each side of the gap 1.08 eV further apart, on average, than r²SCAN does.", "Tauc's line is fitted to the cells' mean r²SCAN spectrum of independent electrons, raised by that much, where α is 30,000 to 200,000 cm⁻¹. α first reaches 10,000 cm⁻¹ at 4.90 eV and 100,000 cm⁻¹ at 5.45 eV.", "The cells' own indices are 2.056, 1.968, 1.968, 2.033, and those cells' mean density is 6.817 g/cm³."]}, "run_times": ["melt and quench on the learned potential PET-MAD-S 1.6 (with VASP's single points, to correct its pressure), 6 runs (98 to 104 atoms): 5,158 to 8,395 s each on 4 vCPUs (AMD EPYC, Intel Xeon).", "r²SCAN+rVV10 relaxation in VASP, 6 runs (98 to 104 atoms): 467 to 1,814 s each on 16 vCPUs (AMD EPYC, Intel Xeon).", "r²SCAN response to a field in VASP, 4 runs (98 to 104 atoms): 1,329 to 3,364 s each on 16 vCPUs (AMD EPYC, Intel Xeon).", "r²SCAN+rVV10 force constants in VASP, 4 runs (98 to 104 atoms): 496 to 517 s each on 16 vCPUs (AMD EPYC, Intel Xeon).", "r²SCAN+rVV10 elastic constants in VASP, 6 runs (98 to 104 atoms): 784 to 1,421 s each on 16 vCPUs (AMD EPYC, Intel Xeon).", "HSE06 levels in VASP, 4 runs (98 to 104 atoms): 141 to 298 s each on 16 vCPUs (AMD EPYC, Intel Xeon).", "r²SCAN optical spectrum in VASP, 4 runs (98 to 104 atoms): 467 to 508 s each on 16 vCPUs (AMD EPYC, Intel Xeon).", "r²SCAN response to a field in VASP (again, by damped steps, as the Born charges had missed their sum rule) (104 atoms): 1,782 s on 16 vCPUs (Intel Xeon)."]}